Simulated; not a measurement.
{"material": "amorphous SiO₂/largely crystalline HfO₂ with an oxide layer of 75% Ta and 25% Ce", "family": "dipole layers between amorphous silica and largely crystalline hafnia", "design": {"dopant": "Ce", "codopant": "Ta", "share": 75}, "added_cations_1e14_per_cm2": {"Ce": 1.81, "Ta": 5.44}, "method": "Learned potentials made this structure. NEP89 quenched the two films, and PET-MAD relaxed them, and then, with every mass set to 25 u, melted the middle of the stack at 5000 K, held it at 3200 K for 4.5 ps, cooled it to 1400 K in 9 ps and then to 100 K, and relaxed it. r²SCAN at 500 eV (PAW, Γ point, dipole correction) then relaxed it for up to 12 steps, towards 0.12 eV/Å. Atoms tagged 0 stayed where the potentials put them, and those tagged 2 moved as one body. The undoped stacks' and crystalline oxides' values were calculated beforehand in the DFT code, with the same PAW files. A threshold shift is the vacuum step of a blank, which is the same stack with a layer of HfO₂, less this stack's.", "check_against_measurements": "This method missed its check: for six elements, differences between mean shifts were 0.32 V off, where 0.25 was allowed and predicting no change gives 0.44. That supports a large change's direction, and not its size. The other quantities are unchecked. No measured shift was compared for Ce.", "limits": "There is no silicon channel, gate metal or fixed charge, and the layer was put at the interface by hand. The potentials have no explicit long-range electrostatics. PET-MAD's energies favour large dipoles more than r²SCAN's do, so it probably exaggerates differences between layers. The slab's free faces can set its gap. The melt's height is fixed by an assumed volume for each oxide, which the added thickness mostly repeats.", "note": "This is one small glass. Its step scatters from glass to glass by 0.6 to 1.2 V, depending on the layer, so only the mean of many is a prediction. A state's shares are as the DFT code divides it among the atoms, and another division would give other shares.", "zero_of_the_shifts": "The blank only adds HfO₂ to HfO₂, which should shift nothing, yet its vacuum step lies 0.26 ± 0.05 V from that of the stack with no layer, for an unknown cause. So the zero of these shifts is unsure by about that much, and those from the blank were mostly more negative than the measured ones.", "threshold_shift_of_all_cells_V": {"mean": -0.377, "standard_error": 0.063, "cells": 125, "mean_from_the_stack_with_no_layer": -0.113}, "r2SCAN": {"vacuum_step_hafnia_less_silica_eV": -0.349, "slab_gap_eV": 1.358, "highest_filled_state_shares": {"O": 0.95, "Si": 0.0, "Hf": 0.05, "Ta": 0.0, "Ce": 0.0}, "lowest_empty_state_shares": {"O": 0.03, "Si": 0.0, "Hf": 0.0, "Ta": 0.0, "Ce": 0.97}, "threshold_shift_V": -1.473, "largest_force_left_eV_per_angstrom": 0.104, "dopants": {"Ce": {"effective_coordination_number": 4.83, "oxygen_bond_angstrom": 2.213, "share_of_its_oxygens_on_Si": 0.45, "share_of_its_oxygens_on_Hf": 0.18}, "Ta": {"effective_coordination_number": 5.19, "oxygen_bond_angstrom": 1.947, "share_of_its_oxygens_on_Si": 0.32, "share_of_its_oxygens_on_Hf": 0.46}}, "Si_O_Si_bridges": 40, "oxygens_on_one_Si": 16, "O_O_bonds": 0}, "structure_from_the_learned_potentials": {"cell_angstrom": [10.5, 10.5, 30.0], "elements": "O O Si O O O O O O Si Si Si Si O O Si O Si O O O Si Si O O Si O O Si O O O O Si O Si Si O O Si O O O O O O O O Si O O O Si O O O O Si Si Si Si O Si Si O O O O O Si O O Hf O O Hf O Hf Hf O O O Hf Hf O O Hf O Hf O Hf O O O Hf O Hf O O O O O Hf O O O O O O O O O O O O O O O O Hf O O Hf Hf O O O Hf O O Hf Hf O O O Hf O O Hf Hf O Hf Hf Hf O O O O Ta Ta O O O O O O O Ta O O O Ta Ta O O O O O Ce Ta Ce", "tags": "110010010100100011101110111010101001111001101001011001010110000100111010212121212121211122222212111112212222111211112111111211222211222212212122111111111111111111111111111", "positions_angstrom": [[7.166, 2.621, 14.912], [4.314, 8.767, 10.018], [0.344, 5.976, 6.379], [9.718, 9.804, 5.568], [4.099, 3.257, 10.701], [4.152, 6.838, 8.066], [7.251, 0.693, 5.452], [4.688, 3.172, 15.624], [0.529, 8.757, 7.687], [3.149, 9.651, 10.763], [0.458, 9.596, 9.059], [3.5, 6.407, 6.639], [7.433, 0.082, 12.973], [6.832, 5.11, 6.929], [0.654, 3.058, 8.111], [5.507, 4.121, 6.798], [7.116, 0.251, 9.828], [8.758, 8.482, 11.011], [8.084, 5.51, 9.348], [6.113, 8.684, 8.072], [9.3, 1.994, 10.049], [5.407, 3.785, 9.9], [7.26, 6.063, 10.615], [4.323, 5.068, 6.182], [7.406, 7.685, 10.51], [10.454, 9.25, 15.642], [9.234, 3.207, 16.373], [5.189, 3.599, 8.306], [0.363, 2.083, 9.434], [5.562, 2.706, 5.926], [1.337, 8.463, 16.054], [8.28, 10.356, 7.655], [3.4, 0.759, 10.738], [6.818, 10.139, 8.339], [4.544, 0.043, 5.536], [7.738, 1.634, 10.453], [2.96, 2.225, 11.31], [9.598, 9.157, 9.818], [1.706, 9.285, 10.096], [5.759, 1.071, 6.089], [3.595, 9.379, 7.686], [3.936, 9.479, 14.759], [6.785, 2.946, 10.229], [9.48, 6.137, 7.309], [1.457, 2.447, 10.6], [8.721, 3.647, 7.66], [3.735, 7.748, 5.677], [8.302, 9.583, 12.071], [0.486, 8.895, 6.052], [7.433, 1.474, 12.062], [8.294, 5.352, 14.79], [1.92, 6.02, 6.857], [4.563, 8.34, 8.49], [7.907, 5.673, 12.073], [1.916, 9.595, 5.608], [5.801, 5.305, 10.433], [0.292, 7.362, 5.483], [4.612, 9.093, 13.346], [4.637, 6.24, 14.131], [8.717, 0.44, 6.184], [3.476, 9.358, 6.058], [0.119, 4.393, 5.901], [10.071, 3.192, 6.895], [6.169, 2.78, 16.18], [9.642, 1.796, 6.182], [0.574, 0.648, 8.683], [3.373, 9.252, 12.304], [5.15, 7.572, 13.332], [0.836, 2.519, 14.724], [8.234, 5.179, 7.796], [10.463, 0.36, 15.594], [5.866, 0.78, 7.685], [6.524, 5.797, 23.021], [2.981, 2.371, 12.956], [4.775, 6.911, 22.73], [4.303, 4.88, 16.989], [6.523, 4.424, 24.493], [4.792, 4.311, 20.352], [1.277, 3.134, 24.121], [6.426, 8.34, 20.177], [3.026, 4.424, 24.492], [8.311, 0.095, 18.956], [8.275, 8.384, 24.117], [2.961, 1.714, 19.228], [1.278, 9.639, 22.534], [1.317, 0.241, 18.873], [8.161, 4.116, 20.396], [10.194, 6.014, 16.881], [3.024, 5.797, 23.019], [3.024, 9.674, 24.493], [10.025, 0.551, 23.017], [10.025, 4.427, 24.494], [3.025, 1.984, 24.548], [6.525, 7.233, 24.546], [1.276, 9.403, 20.367], [1.276, 4.388, 22.537], [10.214, 6.543, 19.028], [10.053, 5.534, 20.845], [1.337, 7.914, 18.915], [5.306, 4.94, 13.377], [8.366, 2.582, 18.939], [8.273, 4.389, 22.538], [8.275, 3.133, 24.121], [9.714, 8.198, 20.115], [10.025, 1.985, 24.545], [3.024, 7.233, 24.544], [4.775, 1.662, 22.731], [10.025, 7.236, 24.545], [6.294, 1.489, 17.086], [1.429, 5.463, 19.047], [9.995, 2.965, 20.781], [8.273, 9.638, 22.533], [7.474, 6.696, 17.083], [10.108, 0.22, 20.904], [8.243, 0.422, 14.317], [5.938, 9.247, 16.608], [8.274, 6.913, 22.73], [3.066, 5.596, 20.875], [6.555, 5.367, 20.916], [6.688, 1.384, 19.042], [3.032, 8.199, 20.75], [6.336, 2.964, 20.272], [10.045, 1.513, 19.344], [6.525, 0.548, 23.021], [2.914, 6.466, 17.22], [2.961, 0.287, 20.85], [10.024, 9.677, 24.487], [1.276, 8.384, 24.117], [4.775, 9.635, 22.536], [1.276, 1.665, 22.73], [8.082, 9.306, 20.478], [1.246, 4.072, 20.495], [4.776, 4.386, 22.535], [6.526, 1.983, 24.547], [6.526, 9.674, 24.492], [4.776, 8.381, 24.119], [1.179, 2.723, 18.911], [8.275, 1.664, 22.729], [3.025, 0.548, 23.021], [1.613, 6.39, 15.623], [1.275, 6.913, 22.729], [4.738, 9.432, 20.345], [10.024, 5.799, 23.021], [4.776, 3.132, 24.119], [4.16, 3.274, 18.489], [2.895, 1.266, 16.177], [8.659, 5.175, 18.727], [10.07, 8.505, 14.234], [9.261, 6.897, 13.601], [2.656, 2.633, 14.947], [9.174, 2.963, 13.388], [2.495, 4.317, 15.897], [4.662, 0.461, 18.898], [7.643, 7.81, 14.408], [6.475, 0.298, 20.872], [5.15, 6.136, 15.668], [9.693, 7.431, 11.814], [2.988, 6.858, 19.252], [4.622, 5.752, 18.877], [6.602, 4.162, 16.981], [5.892, 10.091, 13.104], [7.44, 8.276, 16.186], [8.512, 4.996, 16.682], [4.041, 8.446, 18.578], [3.04, 3.01, 20.76], [3.014, 6.392, 14.23], [9.173, 8.906, 16.655], [0.239, 5.966, 14.143], [7.159, 3.902, 13.179], [9.431, 1.951, 14.92], [3.764, 9.678, 16.771]]}, "structure_after_r2SCAN": {"cell_angstrom": [10.5, 10.5, 30.0], "elements": "O O Si O O O O O O Si Si Si Si O O Si O Si O O O Si Si O O Si O O Si O O O O Si O Si Si O O Si O O O O O O O O Si O O O Si O O O O Si Si Si Si O Si Si O O O O O Si O O Hf O O Hf O Hf Hf O O O Hf Hf O O Hf O Hf O Hf O O O Hf O Hf O O O O O Hf O O O O O O O O O O O O O O O O Hf O O Hf Hf O O O Hf O O Hf Hf O O O Hf O O Hf Hf O Hf Hf Hf O O O O Ta Ta O O O O O O O Ta O O O Ta Ta O O O O O Ce Ta Ce", "tags": "110010010100100011101110111010101001111001101001011001010110000100111010212121212121211122222212111112212222111211112111111211222211222212212122111111111111111111111111111", "positions_angstrom": [[6.984, 2.306, 14.725], [4.312, 8.725, 10.018], [0.344, 5.976, 6.379], [9.718, 9.804, 5.568], [4.063, 3.18, 10.673], [4.152, 6.838, 8.066], [7.251, 0.693, 5.452], [4.525, 2.834, 15.454], [0.529, 8.757, 7.687], [3.122, 9.583, 10.739], [0.458, 9.596, 9.059], [3.5, 6.407, 6.639], [7.362, -0.128, 12.888], [6.832, 5.11, 6.929], [0.654, 3.058, 8.111], [5.507, 4.121, 6.798], [7.097, 0.215, 9.822], [8.764, 8.363, 10.938], [8.076, 5.453, 9.352], [6.113, 8.684, 8.072], [9.269, 1.97, 10.043], [5.371, 3.742, 9.903], [7.204, 6.0, 10.588], [4.323, 5.068, 6.182], [7.363, 7.617, 10.47], [10.37, 8.898, 15.538], [9.085, 2.827, 16.245], [5.189, 3.599, 8.306], [0.344, 2.075, 9.43], [5.562, 2.706, 5.926], [1.258, 8.092, 15.892], [8.28, 10.356, 7.655], [3.389, 0.679, 10.677], [6.818, 10.139, 8.339], [4.544, 0.043, 5.536], [7.714, 1.583, 10.458], [2.94, 2.128, 11.271], [9.588, 9.112, 9.778], [1.685, 9.234, 10.076], [5.759, 1.071, 6.089], [3.595, 9.379, 7.686], [3.964, 9.216, 14.671], [6.751, 2.908, 10.293], [9.48, 6.137, 7.309], [1.438, 2.397, 10.595], [8.721, 3.647, 7.66], [3.735, 7.748, 5.677], [8.332, 9.456, 12.01], [0.486, 8.895, 6.052], [7.359, 1.306, 12.036], [8.175, 5.025, 14.636], [1.92, 6.02, 6.857], [4.563, 8.34, 8.49], [7.828, 5.547, 12.032], [1.916, 9.595, 5.608], [5.745, 5.273, 10.381], [0.292, 7.362, 5.483], [4.563, 8.84, 13.229], [4.508, 5.947, 13.97], [8.717, 0.44, 6.184], [3.476, 9.358, 6.058], [0.119, 4.393, 5.901], [10.071, 3.192, 6.895], [6.003, 2.423, 16.003], [9.642, 1.796, 6.182], [0.574, 0.648, 8.683], [3.286, 9.126, 12.265], [5.016, 7.293, 13.174], [0.752, 2.109, 14.587], [8.234, 5.179, 7.796], [10.364, 0.006, 15.537], [5.866, 0.78, 7.685], [6.273, 5.277, 22.817], [2.953, 2.155, 12.906], [4.524, 6.391, 22.526], [4.153, 4.528, 16.834], [6.272, 3.904, 24.289], [4.559, 3.83, 20.154], [1.026, 2.614, 23.917], [6.178, 7.859, 20.002], [2.775, 3.905, 24.288], [8.057, -0.393, 18.738], [8.025, 7.864, 23.913], [2.715, 1.277, 18.975], [1.027, 9.119, 22.33], [1.086, -0.224, 18.665], [7.92, 3.623, 20.196], [10.041, 5.608, 16.706], [2.773, 5.277, 22.815], [2.774, 9.154, 24.289], [9.774, 0.031, 22.813], [9.774, 3.907, 24.29], [2.774, 1.464, 24.344], [6.274, 6.714, 24.342], [1.046, 8.954, 20.168], [1.026, 3.868, 22.333], [10.001, 6.093, 18.866], [9.822, 5.039, 20.647], [1.109, 7.458, 18.747], [5.212, 4.67, 13.21], [8.124, 2.105, 18.735], [8.023, 3.869, 22.334], [8.025, 2.613, 23.917], [9.454, 7.714, 19.924], [9.774, 1.465, 24.341], [2.773, 6.713, 24.34], [4.524, 1.142, 22.527], [9.774, 6.716, 24.341], [6.063, 1.108, 16.875], [1.212, 5.005, 18.858], [9.756, 2.468, 20.575], [8.023, 9.118, 22.329], [7.372, 6.338, 16.93], [9.857, -0.273, 20.686], [8.114, 0.128, 14.279], [5.849, 8.863, 16.599], [8.024, 6.393, 22.526], [2.822, 5.094, 20.68], [6.323, 4.866, 20.705], [6.454, 0.904, 18.829], [2.811, 7.703, 20.58], [6.09, 2.474, 20.056], [9.803, 1.04, 19.134], [6.274, 0.028, 22.816], [2.725, 6.051, 17.055], [2.72, -0.202, 20.623], [9.774, 9.157, 24.283], [1.025, 7.864, 23.913], [4.524, 9.115, 22.332], [1.026, 1.145, 22.526], [7.834, 8.828, 20.276], [1.002, 3.586, 20.289], [4.525, 3.866, 22.331], [6.275, 1.464, 24.343], [6.275, 9.155, 24.288], [4.525, 7.861, 23.915], [0.927, 2.267, 18.692], [8.024, 1.144, 22.525], [2.774, 0.028, 22.817], [1.472, 6.027, 15.442], [1.024, 6.394, 22.524], [4.509, 8.963, 20.169], [9.773, 5.279, 22.817], [4.525, 2.612, 23.915], [3.938, 2.873, 18.28], [2.763, 0.941, 16.208], [8.463, 4.707, 18.536], [9.964, 8.212, 14.11], [9.145, 6.622, 13.44], [2.564, 2.265, 14.884], [9.114, 2.658, 13.3], [2.331, 3.964, 15.727], [4.429, 0.008, 18.684], [7.54, 7.507, 14.303], [6.226, -0.184, 20.661], [4.986, 5.824, 15.517], [9.66, 7.245, 11.679], [2.75, 6.384, 19.103], [4.424, 5.34, 18.725], [6.428, 3.8, 16.807], [5.844, 9.814, 12.926], [7.359, 7.948, 16.092], [8.358, 4.624, 16.539], [3.813, 8.0, 18.414], [2.796, 2.518, 20.526], [2.882, 6.069, 14.054], [9.118, 8.5, 16.56], [0.097, 5.641, 13.956], [7.094, 3.663, 13.089], [9.365, 1.613, 14.804], [3.66, 9.301, 16.686]]}, "run_times": ["melt and quench of 2 cells with the learned potential PET-MAD, 64 runs (171 atoms): 2,213 to 5,624 s each on 4 vCPUs (AMD EPYC, Intel Xeon).", "r²SCAN relaxation, 128 runs (171 atoms): 453 to 12,162 s each on 16 vCPUs (AMD EPYC, Intel Xeon).", "HSE06 single point, 4 runs (171 atoms): 829 to 1,451 s each on 16 vCPUs (Intel Xeon)."]}